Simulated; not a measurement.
{"formula": "HoCoSn", "space_group": "Pnma", "property": "Mössbauer parameters", "of": {"nucleus": "119Sn"}, "method": {"name": "r²SCAN", "program": "our DFT code", "known_error": "In our tests its isomer shifts missed 27 measured ones by 0.12 mm/s on average, and its splittings were typically a quarter off, and too large for tin(II)."}, "notes": ["The parameters are for atoms at rest. Velocities are for the γ ray of 23.87 keV. The splitting has the sign of eQVzz, for the excited level's tabulated quadrupole moment Q of −132 mb (Stone, IAEA, INDC(NDS)-0833, 2021).", "The hyperfine field rests on the calculated magnetic order, leaves out its orbital and dipolar parts, and isn't given as a value. At Sb in Pd₂MnSb it was 15% too large (Phys. Rev. C 13, OSTI 7362589).", "The isomer shift is against CaSnO₃ or SnO₂, from the density at the nucleus by a straight line that is fitted to the measured shifts of 27 sites. How well it ranks similar crystals hasn't been tested. Any hyperfine field from the 4f moments of Ho is left out.", "Spin–orbit coupling is left out, which can move the gradients at and beside Sn. In our tests it moved some heavy elements' by next to nothing, and Bi's in Bi₂Se₃ by over half.", "The gradients are those of the magnetic state, whose order, uneven filling of the orbitals or slight distortion can give a site a gradient or an asymmetry that the structure's symmetry forbids.", "The remaining notes are on the crystal's structure and ground state.", "Ho is calculated as trivalent, with its 4f electrons held in the core, so their moment and levels are left out. Its PAW file is pslibrary's, regenerated with an added f projector that was set by agreement with VASP.", "r²SCAN puts the magnetic metals Cr, Fe and Co too low in energy beside many of their compounds, so one that has been made can seem unstable, most of all where that element is among its competing phases.", "A non-collinear magnetic order, of which none was calculated, may be lower.", "The ground state's values with spin–orbit coupling are our DFT code's without it, plus the changes that VASP finds in r²SCAN, since our DFT code can't add it with our PAW files that hold 4f electrons in the core.", "r²SCAN can give a metal moments that are too large, or that the real one lacks, and can choose the wrong order."], "caution": "The crystal's structure or ground state is in some doubt; see the notes after the results.", "values": {"sites": {"Sn": {"isomer_shift_mm_per_s": 1.61, "quadrupole_splitting_mm_per_s": -0.48, "Vzz_1e21_V_per_m2": 5.53, "asymmetry": 0.57, "Vzz_axis": "at 83° to its shortest bond (to Co)", "contact_hyperfine_field_T": null}}}, "structure": {"cell": {"a": 7.291, "b": 4.57, "c": 7.428}, "sites": [["Ho", "4c", 0.0234, 0.25, 0.2128], ["Co", "4c", 0.3424, 0.25, 0.9338], ["Sn", "4c", 0.2096, 0.25, 0.6024]], "relaxed_in": "r²SCAN", "starting_structure": "a calculated one from the Materials Project"}, "ground_state": {"method": "r²SCAN", "program": "our DFT code", "energy_above_hull_meV_per_atom": 39, "magnetic_order_without_4f_moments": "antiferromagnetic"}, "notes_on_the_results": {"notes": ["At Sn the calculation gives a contact hyperfine field of size 6.1 T.", "By Löwdin's projections, Sn's valence shell holds 1.35 s and 3.30 p electrons, of which the p orbital along the axis of Vzz holds 1.09 electrons, and the two across it 1.11 each on average. These counts move charge from anions to cations, so they compare only between sites with like neighbours, and to about 0.03 electron. In our tests an imbalance of under 0.2 electron followed the gradient poorly. In a few test crystals an s electron was worth about +3.6 mm/s of shift, and a p electron −0.4.", "The remaining notes are on the crystal's structure and ground state.", "Learned potentials relaxed some other structures of this formula and put them higher, and DFT didn't calculate them, so one may still be lower."]}, "run_times": {"this_property": ["Our DFT code, r²SCAN single point with electric field gradients, 2 runs (12 atoms, spin-polarised): 65 s (350 k-points) and 2.2 min (720 k-points) on 16 vCPUs (AMD EPYC).", "Our DFT code, r²SCAN single point (12 atoms, 350 k-points, spin-polarised): 98 s on 16 vCPUs (AMD EPYC).", "Together these used 79 vCPU-minutes."]}}